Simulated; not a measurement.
{"formula": "Ca6Ga2Ge", "space_group": "Immm", "property": "Bader charges", "method": {"name": "r²SCAN, with Bader's analysis of the density", "program": "our DFT code", "known_error": "In our tests on over 100 crystals, our DFT code's and VASP's mean charges of an element differed by 0.01 e in the median, and by about 0.3 e at most, in perchlorates, where our DFT code's match a calculation with all the electrons."}, "notes": ["Sites are numbered by element in the order of the structure's list, and are given only where an element's atoms differ by 0.05 e or more.", "A Bader charge is not an oxidation state: in a salt it's usually smaller, and in an alloy it also counts how the atoms share the space.", "Our own script averages the atoms' charges, and gives any maximum of the density on a bond between two like atoms of a non-metal or metalloid to those atoms."], "caution": "Some of these results are doubtful; see the notes after them.", "values": {"mean_charges_e": null}, "structure": {"cell": {"a": 9.855, "b": 10.051, "c": 10.851}, "sites": [["Ca", "8l", 0, 0.309, 0.2514], ["Ca", "8m", 0.1899, 0, 0.162], ["Ca", "8n", 0.2683, 0.3259, 0], ["Ga", "4g", 0, 0.1716, 0], ["Ga", "4i", 0, 0, 0.3846], ["Ge", "2b", 0, 0.5, 0.5], ["Ge", "2d", 0.5, 0, 0.5]], "relaxed_in": "r²SCAN", "starting_structure": "a calculated one from the Alexandria database"}, "ground_state": {"method": "r²SCAN", "program": "our DFT code", "energy_above_hull_meV_per_atom": 94, "magnetic_order": "ferromagnetic", "kind_of_order_is_decided_in_this_method": false}, "notes_on_the_results": {"notes": ["A run for this analysis departs from the ground state's: a moment differs by 0.90 μB. So one of the two isn't converged, or they are in different states. For that reason its figures, which follow, don't count as the crystal's values.", "Bader charges, in e, as each element's mean: Ca +1.22, Ga −2.43 and Ge −2.46.", "Where an element's atoms differ, their charges by site are: Ca1 +1.17, Ca2 +1.22, Ca3 +1.27, Ga1 −2.76, Ga2 −2.09, Ge1 −2.73 and Ge2 −2.20.", "The atoms' regions have mean volumes, in Å³, of: Ca 18.5, Ga 50.3 and Ge 56.9.", "The remaining notes are on the crystal's structure and ground state.", "The magnetic order is undecided, since a rougher run with opposed spins, which are slight within the atomic spheres, ended near or below parallel spins and wasn't followed up. DFT often gives a metal weak moments that the real one lacks, so this one's may not be real."]}, "run_times": {"this_property": ["Our DFT code, r²SCAN single point with Bader charges, 2 runs (18 atoms, 192 k-points, spin-polarised): 1.7 to 3.6 min each on 16 vCPUs (Intel Xeon)."]}}